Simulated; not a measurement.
{"formula": "Ta3Ru4Zn", "space_group": "Pmmm", "property": "relaxed structure and formation energy", "method": {"name": "r²SCAN", "program": "dft", "known_error": "On alloys and other crystals with few anions or none in our tests, it missed measured formation enthalpies by 0.05 eV per atom and volumes by 1.5% on average. Its competing phases and elements may have used any of our builds. Put on one zero, their energies agreed within 0.13 meV per atom in nine of ten, but about one magnetic run in fifty ended in another state."}, "notes": ["A learned potential took the relaxation's first steps, and DFT finished it. No distortion of lower symmetry was looked for, except any that an order of spins or orbitals brings, so the crystal may be unstable against one.", "The values with spin–orbit coupling rest on a further run, with no atom moved and the spins started along c. All the others leave it out.", "The hull is built from a list of measured and predicted phases of these elements, in the same method. Most of those were relaxed by a learned potential and then loosely by DFT, which in a few left the potential's cell as it was.", "In our tests the cohesive energies of 22 transition metals missed by 0.4 eV per atom on average, and a compound carries its elements' errors in proportion.", "The states at the Fermi level are averaged over about 0.1 eV.", "A label such as Ta1 counts that element's sites, in the structure's order.", "The formation energy is relative to bcc Ta, hcp Ru and hcp Zn."], "caution": "Some of these results are doubtful; see the notes after them.", "values": {"formation_energy_eV_per_atom": -0.43, "energy_above_hull_meV_per_atom": 34, "cohesive_energy_eV_per_atom": 6.75, "band_gap_eV": 0.0, "states_at_fermi_level_per_eV_per_atom": 0.36, "unenhanced_sommerfeld_coefficient_mJ_per_K2_per_mol_of_atoms": 0.85, "density_g_per_cm3": 13.89, "volume_Å3_per_atom": 15.13, "magnetic_order": "ferromagnetic", "kind_of_order_is_decided_in_this_method": false, "net_moment_μB_per_formula_unit": 0.15, "formation_energy_with_spin_orbit_eV_per_atom": -0.438, "band_gap_with_spin_orbit_eV": 0.0, "states_at_fermi_level_with_spin_orbit_per_eV_per_atom": 0.38, "dimensions_of_bonding": 3, "is_polar": false, "nearest_neighbours_Å": {"Ta–Ru": 2.62, "Ru–Zn": 2.7}, "neighbours": {"Ta1": "8 Ru (4 at 2.68 and 4 at 2.70 Å) and 6 Ta (4 at 3.16 and 2 at 3.18 Å)", "Ta2": "8 Ru (2 at 2.62, 4 at 2.70 and 2 at 2.78 Å), 2 Zn at 3.02 Å and 4 Ta (2 at 3.16 and 2 at 3.18 Å)", "Ru1": "8 Ta (4 at 2.70 and 4 at 2.78 Å) and 6 Ru (4 at 3.07 and 2 at 3.18 Å)", "Ru2": "4 Ta at 2.62 Å, 4 Zn at 2.70 Å and 6 Ru (4 at 3.10 and 2 at 3.18 Å)", "Ru3": "6 Ta (2 at 2.68 and 4 at 2.70 Å), 2 Zn at 2.72 Å and 6 Ru (2 at 3.07, 2 at 3.10 and 2 at 3.18 Å)", "Zn": "8 Ru (4 at 2.70 and 4 at 2.72 Å), 4 Ta at 3.02 Å and 2 Zn at 3.18 Å"}, "lowest_mixture_of_other_formulas": [{"formula": "Ta2Ru3Zn", "space_group": "P4/mmm", "share_of_atoms": 0.75, "formation_energy_eV_per_atom": -0.466, "structure_is_from": "Alexandria"}, {"formula": "TaRu", "space_group": "P2/m", "share_of_atoms": 0.25, "formation_energy_eV_per_atom": -0.429, "structure_is_from": "our own calculations"}], "energy_above_that_mixture_meV_per_atom": 27}, "structure": {"cell": {"a": 3.178, "b": 4.364, "c": 8.725}, "sites": [["Ta", "1a", 0, 0, 0], ["Ta", "2r", 0, 0.5, 0.2614], ["Ru", "1f", 0.5, 0.5, 0], ["Ru", "1h", 0.5, 0.5, 0.5], ["Ru", "2s", 0.5, 0, 0.2475], ["Zn", "1c", 0, 0, 0.5]], "relaxed_in": "r²SCAN", "before_relaxation": {"source": "a calculated one from the Alexandria database", "space_group": "Pmmm", "cell": {"a": 3.228, "b": 4.372, "c": 8.776}, "sites": [["Ta", "1a", 0, 0, 0], ["Ta", "2r", 0, 0.5, 0.261], ["Ru", "1f", 0.5, 0.5, 0], ["Ru", "1h", 0.5, 0.5, 0.5], ["Ru", "2s", 0.5, 0, 0.2471], ["Zn", "1c", 0, 0, 0.5]]}}, "notes_on_the_results": {"notes": ["The crystal lies 34 meV per atom above another structure of this formula, one built by analogy with a form of Ru₄ZnSi₃, in space group P4/mmm. That structure has a formation energy of −0.464 eV per atom and 15.1 Å³ per atom, and is listed with 8 atoms in its primitive cell. On its own mesh of k-points, that structure's gap is zero in r²SCAN.", "The magnetic order is undecided, since the lowest states are too close to rank with confidence. DFT often gives a metal weak moments that the real one lacks, so this one's may not be real.", "The moments vanish in a run with spin–orbit coupling, so the magnetic order that is given may exist only without it."]}, "run_times": {"relaxation_and_ground_state": ["The learned potential PET-MAD, first guess at the structure, which DFT may not use (8 atoms): 14 s on 4 vCPUs (AMD EPYC).", "r²SCAN single point, 8 runs (8 atoms): from 13 s (105 k-points, spin-polarised) to 37 s (704 k-points) on 4 vCPUs (Intel Xeon), summing to 3.3 min.", "r²SCAN single point, 6 runs (spin-polarised): from 7 s (16 atoms, 135 k-points, light settings) to 29 s (16 atoms, 144 k-points, light settings) on 16 vCPUs, summing to 92 s.", "r²SCAN relaxation, 2 runs (8 atoms, spin-polarised): 8 s (288 k-points, 7 steps) and 27 s (704 k-points, 4 steps) on 16 vCPUs (AMD EPYC).", "r²SCAN single point with band energies (8 atoms, 704 k-points, bands at 318 k-points, spin-polarised): 17 s on 16 vCPUs (AMD EPYC).", "r²SCAN single point with density of states (8 atoms, 216 k-points, 1,728-point k-mesh for the density of states, spin-polarised): 8 s on 16 vCPUs (AMD EPYC).", "r²SCAN+SOC single point with density of states, 2 runs (8 atoms, 216 k-points, 1,728-point k-mesh for the density of states): 34 to 59 s each on 16 vCPUs (AMD EPYC).", "r²SCAN+SOC single point with density of states (8 atoms, 216 k-points, 1,728-point k-mesh for the density of states): 4.2 min on 16 vCPUs (AMD EPYC).", "Together these used 2.4 vCPU-hours."]}}